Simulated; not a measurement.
{"series": "the step X• + H₂ → X–H + H (X is the site's own atom), at the dangling bonds in a stack of nitrided SiO₂ on strained Si₀.₇₅Ge₀.₂₅(110)", "what_changes": "the site", "about": "These values are gathered from the members' own records, and the series may have further members that aren't given here. A pair of members is compared in the methods that have both. The methods disagree on it if two put it in opposite orders, each by more than any stated margin, and it's otherwise too close to tell if one is within that margin. Signs are counted likewise. A percentage is null where the mean size is within the margin. Agreement between methods doesn't show that they're right.", "quantities": [{"quantity": "the barrier from the start, in eV", "methods_and_checks": ["Plane-wave PAW DFT, with waves that fade out about a cutoff of 510 eV and end at 561, the one k-point (¼, ¼, ¼) and 0.01 eV of Gaussian smearing. A learned potential proposed each route, and r²SCAN and HSE06 each relaxed its ends and its elastic band, unless a member's note says otherwise. The other hybrids are single points on HSE06's path, and the other functionals on r²SCAN's. Each member has its own lowest route, so the partner atoms can differ, as well as what the series changes. A route has a start and an end. Each is this route's own local minimum, with the reactants or the products side by side, and their lowest form can lie well under it. A site alone was relaxed once from the clean stack's structure, with no search for lower forms. Against 10 measured activation energies of H₂'s reaction with dangling bonds and of the H's loss, with zero-point terms, HSE06 was 0.35 eV off on average (16% of their size). That missed our marks, but beat predicting no change between like cases. The others' mean misses were: HISS 0.36 eV (17%), r²SCAN 0.39 eV (18%). At the Si and Ge of a channel, its barriers counted from H₂ in the gas were on average 0.33 eV too low (21%), and its energies to free an H atom 0.48 eV too high (18%). Some of the measured barriers count from H₂ dissolved in the oxide, which could move that first error by 0.1 eV (6%) either way. Those are all in Si, SiGe, SiC or SiO₂, and no other material's, passivant's or step's energy was checked."], "members": [{"member": "a dangling bond on N, backed by two Si, at H131, 0.3 Å into the amorphous SiO₂ from interface 2, strained Si₀.₇₅Ge₀.₂₅(110) under nitrided SiO₂", "note": "In HSE06 and r²SCAN the H that is given off ends bonded to Si1, and not as a free atom. In r²SCAN another route's start, with the reactants placed otherwise, lies 0.96 eV under this one's, so the barrier from there is that much higher.", "HSE06": 0.55, "HISS": 0.53, "LC-ωPBE": 0.52, "r²SCAN": 0.61, "r²SCAN+rVV10": 0.61, "RPBE": 0.74}, {"member": "a dangling bond on Si, backed by three O, at H133, 6.1 Å into the amorphous SiO₂ from interface 1, strained Si₀.₇₅Ge₀.₂₅(110) under nitrided SiO₂", "HSE06": 0.46, "HISS": 0.47, "LC-ωPBE": 0.52, "r²SCAN": 0.46, "r²SCAN+rVV10": 0.46, "RPBE": 0.55}, {"member": "a dangling bond on Si, backed by two Si and one Ge, at H121, 0.6 Å into the Si₀.₇₅Ge₀.₂₅ from interface 1, strained Si₀.₇₅Ge₀.₂₅(110) under nitrided SiO₂", "note": "In HSE06 and r²SCAN the H that is given off ends bonded to Si109, and not as a free atom. In HSE06 the program warned that an end may lie above its minimum, which would make the barrier from it too low. In HSE06 the path passes a well of at least 0.29 eV, so it is more than one step, and only one of its tops was climbed. In HSE06 the path dips at least 0.12 eV under its end on that side of the top, so the barrier from that dip is higher.", "HSE06": 0.97, "HISS": 1.03, "LC-ωPBE": 0.98, "r²SCAN": 0.97, "r²SCAN+rVV10": 0.97, "RPBE": 1.0}, {"member": "a dangling bond on Si, backed by two Si and one Ge, at H122, 0.9 Å into the Si₀.₇₅Ge₀.₂₅ from interface 2, strained Si₀.₇₅Ge₀.₂₅(110) under nitrided SiO₂", "note": "In HSE06 and r²SCAN the H that is given off ends bonded to Si7, and not as a free atom.", "HSE06": 0.99, "HISS": 1.17, "LC-ωPBE": 1.3, "r²SCAN": 0.91, "r²SCAN+rVV10": 0.91, "RPBE": 0.92}], "agreement": {"margin": 0.05, "all methods": {"on_each_member's_sign": {"agree": 4, "disagree": 0}, "on_each_pair's_order": {"agree": 4, "disagree": 1, "too_close_to_tell": 1}}, "HISS against HSE06": {"on_each_member's_sign": {"agree": 4, "disagree": 0}, "on_each_pair's_order": {"agree": 5, "disagree": 0, "too_close_to_tell": 1}, "mean_difference": 0.0575, "mean_absolute_difference_as_percent_of_the_mean_size": 9.1, "mean_absolute_difference_in_changes_between_members_as_percent_of_their_mean_size": 32.3}, "LC-ωPBE against HSE06": {"on_each_member's_sign": {"agree": 4, "disagree": 0}, "on_each_pair's_order": {"agree": 4, "disagree": 0, "too_close_to_tell": 2}, "mean_difference": 0.0875, "mean_absolute_difference_as_percent_of_the_mean_size": 13.8, "mean_absolute_difference_in_changes_between_members_as_percent_of_their_mean_size": 53.2}, "r²SCAN against HSE06": {"on_each_member's_sign": {"agree": 4, "disagree": 0}, "on_each_pair's_order": {"agree": 5, "disagree": 0, "too_close_to_tell": 1}, "mean_difference": -0.005, "mean_absolute_difference_as_percent_of_the_mean_size": 4.7, "mean_absolute_difference_in_changes_between_members_as_percent_of_their_mean_size": 20.9}, "r²SCAN+rVV10 against HSE06": {"on_each_member's_sign": {"agree": 4, "disagree": 0}, "on_each_pair's_order": {"agree": 5, "disagree": 0, "too_close_to_tell": 1}, "mean_difference": -0.005, "mean_absolute_difference_as_percent_of_the_mean_size": 4.7, "mean_absolute_difference_in_changes_between_members_as_percent_of_their_mean_size": 20.9}, "RPBE against HSE06": {"on_each_member's_sign": {"agree": 4, "disagree": 0}, "on_each_pair's_order": {"agree": 5, "disagree": 0, "too_close_to_tell": 1}, "mean_difference": 0.06, "mean_absolute_difference_as_percent_of_the_mean_size": 12.8, "mean_absolute_difference_in_changes_between_members_as_percent_of_their_mean_size": 41.8}}}, {"quantity": "the reverse barrier, in eV", "methods_and_checks": ["Plane-wave PAW DFT, with waves that fade out about a cutoff of 510 eV and end at 561, the one k-point (¼, ¼, ¼) and 0.01 eV of Gaussian smearing. A learned potential proposed each route, and r²SCAN and HSE06 each relaxed its ends and its elastic band, unless a member's note says otherwise. The other hybrids are single points on HSE06's path, and the other functionals on r²SCAN's. Each member has its own lowest route, so the partner atoms can differ, as well as what the series changes. A route has a start and an end. Each is this route's own local minimum, with the reactants or the products side by side, and their lowest form can lie well under it. A site alone was relaxed once from the clean stack's structure, with no search for lower forms. Against 10 measured activation energies of H₂'s reaction with dangling bonds and of the H's loss, with zero-point terms, HSE06 was 0.35 eV off on average (16% of their size). That missed our marks, but beat predicting no change between like cases. The others' mean misses were: HISS 0.36 eV (17%), r²SCAN 0.39 eV (18%). At the Si and Ge of a channel, its barriers counted from H₂ in the gas were on average 0.33 eV too low (21%), and its energies to free an H atom 0.48 eV too high (18%). Some of the measured barriers count from H₂ dissolved in the oxide, which could move that first error by 0.1 eV (6%) either way. Those are all in Si, SiGe, SiC or SiO₂, and no other material's, passivant's or step's energy was checked."], "members": [{"member": "a dangling bond on N, backed by two Si, at H131, 0.3 Å into the amorphous SiO₂ from interface 2, strained Si₀.₇₅Ge₀.₂₅(110) under nitrided SiO₂", "note": "In HSE06 and r²SCAN the H that is given off ends bonded to Si1, and not as a free atom. In r²SCAN another route's start, with the reactants placed otherwise, lies 0.96 eV under this one's, so the barrier from there is that much higher.", "HSE06": 1.61, "HISS": 1.64, "LC-ωPBE": 1.7, "r²SCAN": 1.49, "r²SCAN+rVV10": 1.48, "RPBE": 1.7}, {"member": "a dangling bond on Si, backed by three O, at H133, 6.1 Å into the amorphous SiO₂ from interface 1, strained Si₀.₇₅Ge₀.₂₅(110) under nitrided SiO₂", "HSE06": 0.13, "HISS": 0.21, "LC-ωPBE": 0.24, "r²SCAN": 0.06, "r²SCAN+rVV10": 0.07, "RPBE": 0.02}, {"member": "a dangling bond on Si, backed by two Si and one Ge, at H121, 0.6 Å into the Si₀.₇₅Ge₀.₂₅ from interface 1, strained Si₀.₇₅Ge₀.₂₅(110) under nitrided SiO₂", "note": "In HSE06 and r²SCAN the H that is given off ends bonded to Si109, and not as a free atom. In HSE06 the program warned that an end may lie above its minimum, which would make the barrier from it too low. In HSE06 the path passes a well of at least 0.29 eV, so it is more than one step, and only one of its tops was climbed. In HSE06 the path dips at least 0.12 eV under its end on that side of the top, so the barrier from that dip is higher.", "HSE06": 0.65, "HISS": 0.64, "LC-ωPBE": 0.57, "r²SCAN": 0.69, "r²SCAN+rVV10": 0.67, "RPBE": 0.72}, {"member": "a dangling bond on Si, backed by two Si and one Ge, at H122, 0.9 Å into the Si₀.₇₅Ge₀.₂₅ from interface 2, strained Si₀.₇₅Ge₀.₂₅(110) under nitrided SiO₂", "note": "In HSE06 and r²SCAN the H that is given off ends bonded to Si7, and not as a free atom.", "HSE06": 0.69, "HISS": 0.89, "LC-ωPBE": 1.1, "r²SCAN": 0.59, "r²SCAN+rVV10": 0.57, "RPBE": 0.48}], "agreement": {"margin": 0.05, "all methods": {"on_each_member's_sign": {"agree": 3, "disagree": 0, "too_close_to_tell": 1}, "on_each_pair's_order": {"agree": 5, "disagree": 1}}, "HISS against HSE06": {"on_each_member's_sign": {"agree": 4, "disagree": 0}, "on_each_pair's_order": {"agree": 5, "disagree": 0, "too_close_to_tell": 1}, "mean_difference": 0.075, "mean_absolute_difference_as_percent_of_the_mean_size": 10.4, "mean_absolute_difference_in_changes_between_members_as_percent_of_their_mean_size": 15.2}, "LC-ωPBE against HSE06": {"on_each_member's_sign": {"agree": 4, "disagree": 0}, "on_each_pair's_order": {"agree": 5, "disagree": 0, "too_close_to_tell": 1}, "mean_difference": 0.132, "mean_absolute_difference_as_percent_of_the_mean_size": 22.4, "mean_absolute_difference_in_changes_between_members_as_percent_of_their_mean_size": 33.3}, "r²SCAN against HSE06": {"on_each_member's_sign": {"agree": 4, "disagree": 0}, "on_each_pair's_order": {"agree": 5, "disagree": 0, "too_close_to_tell": 1}, "mean_difference": -0.0625, "mean_absolute_difference_as_percent_of_the_mean_size": 10.7, "mean_absolute_difference_in_changes_between_members_as_percent_of_their_mean_size": 11.4}, "r²SCAN+rVV10 against HSE06": {"on_each_member's_sign": {"agree": 4, "disagree": 0}, "on_each_pair's_order": {"agree": 5, "disagree": 0, "too_close_to_tell": 1}, "mean_difference": -0.0725, "mean_absolute_difference_as_percent_of_the_mean_size": 10.7, "mean_absolute_difference_in_changes_between_members_as_percent_of_their_mean_size": 11.4}, "RPBE against HSE06": {"on_each_member's_sign": {"agree": 3, "disagree": 0, "too_close_to_tell": 1}, "on_each_pair's_order": {"agree": 5, "disagree": 0, "too_close_to_tell": 1}, "mean_difference": -0.04, "mean_absolute_difference_as_percent_of_the_mean_size": 15.6, "mean_absolute_difference_in_changes_between_members_as_percent_of_their_mean_size": 24.1}}}, {"quantity": "the reaction energy, in eV", "methods_and_checks": ["Plane-wave PAW DFT, with waves that fade out about a cutoff of 510 eV and end at 561, the one k-point (¼, ¼, ¼) and 0.01 eV of Gaussian smearing. A learned potential proposed each route, and r²SCAN and HSE06 each relaxed its ends and its elastic band, unless a member's note says otherwise. The other hybrids are single points on HSE06's path, and the other functionals on r²SCAN's. Each member has its own lowest route, so the partner atoms can differ, as well as what the series changes. A route has a start and an end. Each is this route's own local minimum, with the reactants or the products side by side, and their lowest form can lie well under it. A site alone was relaxed once from the clean stack's structure, with no search for lower forms. Against 10 measured activation energies of H₂'s reaction with dangling bonds and of the H's loss, with zero-point terms, HSE06 was 0.35 eV off on average (16% of their size). That missed our marks, but beat predicting no change between like cases. The others' mean misses were: HISS 0.36 eV (17%), r²SCAN 0.39 eV (18%). At the Si and Ge of a channel, its barriers counted from H₂ in the gas were on average 0.33 eV too low (21%), and its energies to free an H atom 0.48 eV too high (18%). Some of the measured barriers count from H₂ dissolved in the oxide, which could move that first error by 0.1 eV (6%) either way. Those are all in Si, SiGe, SiC or SiO₂, and no other material's, passivant's or step's energy was checked."], "members": [{"member": "a dangling bond on N, backed by two Si, at H131, 0.3 Å into the amorphous SiO₂ from interface 2, strained Si₀.₇₅Ge₀.₂₅(110) under nitrided SiO₂", "note": "In HSE06 and r²SCAN the H that is given off ends bonded to Si1, and not as a free atom. In r²SCAN another route's start, with the reactants placed otherwise, lies 0.96 eV under this one's, so the barrier from there is that much higher.", "HSE06": -1.06, "HISS": -1.11, "LC-ωPBE": -1.18, "r²SCAN": -0.89, "r²SCAN+rVV10": -0.87, "RPBE": -0.97}, {"member": "a dangling bond on Si, backed by three O, at H133, 6.1 Å into the amorphous SiO₂ from interface 1, strained Si₀.₇₅Ge₀.₂₅(110) under nitrided SiO₂", "HSE06": 0.33, "HISS": 0.25, "LC-ωPBE": 0.28, "r²SCAN": 0.4, "r²SCAN+rVV10": 0.39, "RPBE": 0.53}, {"member": "a dangling bond on Si, backed by two Si and one Ge, at H121, 0.6 Å into the Si₀.₇₅Ge₀.₂₅ from interface 1, strained Si₀.₇₅Ge₀.₂₅(110) under nitrided SiO₂", "note": "In HSE06 and r²SCAN the H that is given off ends bonded to Si109, and not as a free atom. In HSE06 the program warned that an end may lie above its minimum, which would make the barrier from it too low. In HSE06 the path passes a well of at least 0.29 eV, so it is more than one step, and only one of its tops was climbed. In HSE06 the path dips at least 0.12 eV under its end on that side of the top, so the barrier from that dip is higher.", "HSE06": 0.32, "HISS": 0.38, "LC-ωPBE": 0.41, "r²SCAN": 0.28, "r²SCAN+rVV10": 0.29, "RPBE": 0.29}, {"member": "a dangling bond on Si, backed by two Si and one Ge, at H122, 0.9 Å into the Si₀.₇₅Ge₀.₂₅ from interface 2, strained Si₀.₇₅Ge₀.₂₅(110) under nitrided SiO₂", "note": "In HSE06 and r²SCAN the H that is given off ends bonded to Si7, and not as a free atom.", "HSE06": 0.3, "HISS": 0.27, "LC-ωPBE": 0.2, "r²SCAN": 0.33, "r²SCAN+rVV10": 0.34, "RPBE": 0.44}], "agreement": {"margin": 0.05, "all methods": {"on_each_member's_sign": {"agree": 4, "disagree": 0}, "on_each_pair's_order": {"agree": 3, "disagree": 2, "too_close_to_tell": 1}}, "HISS against HSE06": {"on_each_member's_sign": {"agree": 4, "disagree": 0}, "on_each_pair's_order": {"agree": 3, "disagree": 0, "too_close_to_tell": 3}, "mean_difference": -0.025, "mean_absolute_difference_as_percent_of_the_mean_size": 10.9, "mean_absolute_difference_in_changes_between_members_as_percent_of_their_mean_size": 10.5}, "LC-ωPBE against HSE06": {"on_each_member's_sign": {"agree": 4, "disagree": 0}, "on_each_pair's_order": {"agree": 3, "disagree": 0, "too_close_to_tell": 3}, "mean_difference": -0.045, "mean_absolute_difference_as_percent_of_the_mean_size": 17.9, "mean_absolute_difference_in_changes_between_members_as_percent_of_their_mean_size": 16.2}, "r²SCAN against HSE06": {"on_each_member's_sign": {"agree": 4, "disagree": 0}, "on_each_pair's_order": {"agree": 3, "disagree": 0, "too_close_to_tell": 3}, "mean_difference": 0.0575, "mean_absolute_difference_as_percent_of_the_mean_size": 15.4, "mean_absolute_difference_in_changes_between_members_as_percent_of_their_mean_size": 16.0}, "r²SCAN+rVV10 against HSE06": {"on_each_member's_sign": {"agree": 4, "disagree": 0}, "on_each_pair's_order": {"agree": 3, "disagree": 0, "too_close_to_tell": 3}, "mean_difference": 0.065, "mean_absolute_difference_as_percent_of_the_mean_size": 15.9, "mean_absolute_difference_in_changes_between_members_as_percent_of_their_mean_size": 16.2}, "RPBE against HSE06": {"on_each_member's_sign": {"agree": 4, "disagree": 0}, "on_each_pair's_order": {"agree": 3, "disagree": 0, "too_close_to_tell": 3}, "mean_difference": 0.1, "mean_absolute_difference_as_percent_of_the_mean_size": 22.9, "mean_absolute_difference_in_changes_between_members_as_percent_of_their_mean_size": 17.7}}}, {"quantity": "the top's height over the separated reactants, with the site neutral, any molecule in the gas and any carrier at the band edge of Si₀.₇₅Ge₀.₂₅, in eV", "methods_and_checks": ["Plane-wave PAW DFT, with waves that fade out about a cutoff of 510 eV and end at 561, the one k-point (¼, ¼, ¼) and 0.01 eV of Gaussian smearing. A learned potential proposed each route, and r²SCAN and HSE06 each relaxed its ends and its elastic band, unless a member's note says otherwise. The other hybrids are single points on HSE06's path, and the other functionals on r²SCAN's. Each member has its own lowest route, so the partner atoms can differ, as well as what the series changes. A route has a start and an end. Each is this route's own local minimum, with the reactants or the products side by side, and their lowest form can lie well under it. A site alone was relaxed once from the clean stack's structure, with no search for lower forms. Against 10 measured activation energies of H₂'s reaction with dangling bonds and of the H's loss, with zero-point terms, HSE06 was 0.35 eV off on average (16% of their size). That missed our marks, but beat predicting no change between like cases. The others' mean misses were: HISS 0.36 eV (17%), r²SCAN 0.39 eV (18%). At the Si and Ge of a channel, its barriers counted from H₂ in the gas were on average 0.33 eV too low (21%), and its energies to free an H atom 0.48 eV too high (18%). Some of the measured barriers count from H₂ dissolved in the oxide, which could move that first error by 0.1 eV (6%) either way. Those are all in Si, SiGe, SiC or SiO₂, and no other material's, passivant's or step's energy was checked."], "members": [{"member": "a dangling bond on Si, backed by three O, at H133, 6.1 Å into the amorphous SiO₂ from interface 1, strained Si₀.₇₅Ge₀.₂₅(110) under nitrided SiO₂", "HSE06": 0.49, "HISS": 0.48, "LC-ωPBE": 0.56, "r²SCAN": 0.44, "r²SCAN+rVV10": 0.35, "RPBE": 0.7}, {"member": "a dangling bond on Si, backed by two Si and one Ge, at H121, 0.6 Å into the Si₀.₇₅Ge₀.₂₅ from interface 1, strained Si₀.₇₅Ge₀.₂₅(110) under nitrided SiO₂", "note": "In HSE06 and r²SCAN the H that is given off ends bonded to Si109, and not as a free atom. In HSE06 the program warned that an end may lie above its minimum, which would make the barrier from it too low. In HSE06 the path passes a well of at least 0.29 eV, so it is more than one step, and only one of its tops was climbed. In HSE06 the path dips at least 0.12 eV under its end on that side of the top, so the barrier from that dip is higher.", "HSE06": 1.26, "HISS": 1.29, "LC-ωPBE": 1.27, "r²SCAN": 1.22, "r²SCAN+rVV10": 1.12, "RPBE": 1.54}, {"member": "a dangling bond on Si, backed by two Si and one Ge, at H122, 0.9 Å into the Si₀.₇₅Ge₀.₂₅ from interface 2, strained Si₀.₇₅Ge₀.₂₅(110) under nitrided SiO₂", "note": "In HSE06 and r²SCAN the H that is given off ends bonded to Si7, and not as a free atom.", "HSE06": 1.0, "HISS": 1.17, "LC-ωPBE": 1.32, "r²SCAN": 0.88, "r²SCAN+rVV10": 0.78, "RPBE": 1.04}], "agreement": {"margin": 0.05, "all methods": {"on_each_member's_sign": {"agree": 3, "disagree": 0}, "on_each_pair's_order": {"agree": 2, "disagree": 0, "too_close_to_tell": 1}}, "HISS against HSE06": {"on_each_member's_sign": {"agree": 3, "disagree": 0}, "on_each_pair's_order": {"agree": 3, "disagree": 0}, "mean_difference": 0.0633, "mean_absolute_difference_as_percent_of_the_mean_size": 7.6, "mean_absolute_difference_in_changes_between_members_as_percent_of_their_mean_size": 23.4}, "LC-ωPBE against HSE06": {"on_each_member's_sign": {"agree": 3, "disagree": 0}, "on_each_pair's_order": {"agree": 2, "disagree": 0, "too_close_to_tell": 1}, "mean_difference": 0.133, "mean_absolute_difference_as_percent_of_the_mean_size": 14.5, "mean_absolute_difference_in_changes_between_members_as_percent_of_their_mean_size": 40.3}, "r²SCAN against HSE06": {"on_each_member's_sign": {"agree": 3, "disagree": 0}, "on_each_pair's_order": {"agree": 3, "disagree": 0}, "mean_difference": -0.07, "mean_absolute_difference_as_percent_of_the_mean_size": 7.6, "mean_absolute_difference_in_changes_between_members_as_percent_of_their_mean_size": 10.4}, "r²SCAN+rVV10 against HSE06": {"on_each_member's_sign": {"agree": 3, "disagree": 0}, "on_each_pair's_order": {"agree": 3, "disagree": 0}, "mean_difference": -0.167, "mean_absolute_difference_as_percent_of_the_mean_size": 18.2, "mean_absolute_difference_in_changes_between_members_as_percent_of_their_mean_size": 10.4}, "RPBE against HSE06": {"on_each_member's_sign": {"agree": 3, "disagree": 0}, "on_each_pair's_order": {"agree": 3, "disagree": 0}, "mean_difference": 0.177, "mean_absolute_difference_as_percent_of_the_mean_size": 19.3, "mean_absolute_difference_in_changes_between_members_as_percent_of_their_mean_size": 31.2}}}, {"quantity": "the reaction energy between the separated reactants and products, in eV", "methods_and_checks": ["Plane-wave PAW DFT, with waves that fade out about a cutoff of 510 eV and end at 561, the one k-point (¼, ¼, ¼) and 0.01 eV of Gaussian smearing. A learned potential proposed each route, and r²SCAN and HSE06 each relaxed its ends and its elastic band, unless a member's note says otherwise. The other hybrids are single points on HSE06's path, and the other functionals on r²SCAN's. Each member has its own lowest route, so the partner atoms can differ, as well as what the series changes. A route has a start and an end. Each is this route's own local minimum, with the reactants or the products side by side, and their lowest form can lie well under it. A site alone was relaxed once from the clean stack's structure, with no search for lower forms. Against 10 measured activation energies of H₂'s reaction with dangling bonds and of the H's loss, with zero-point terms, HSE06 was 0.35 eV off on average (16% of their size). That missed our marks, but beat predicting no change between like cases. The others' mean misses were: HISS 0.36 eV (17%), r²SCAN 0.39 eV (18%). At the Si and Ge of a channel, its barriers counted from H₂ in the gas were on average 0.33 eV too low (21%), and its energies to free an H atom 0.48 eV too high (18%). Some of the measured barriers count from H₂ dissolved in the oxide, which could move that first error by 0.1 eV (6%) either way. Those are all in Si, SiGe, SiC or SiO₂, and no other material's, passivant's or step's energy was checked."], "members": [{"member": "a dangling bond on Si, backed by three O, at H133, 6.1 Å into the amorphous SiO₂ from interface 1, strained Si₀.₇₅Ge₀.₂₅(110) under nitrided SiO₂", "HSE06": 0.32, "HISS": 0.24, "LC-ωPBE": 0.28, "r²SCAN": 0.45, "r²SCAN+rVV10": 0.43, "RPBE": 0.55}, {"member": "a dangling bond on Si, backed by two Si and one Ge, at H121, 0.6 Å into the Si₀.₇₅Ge₀.₂₅ from interface 1, strained Si₀.₇₅Ge₀.₂₅(110) under nitrided SiO₂", "note": "In HSE06 and r²SCAN the H that is given off ends bonded to Si109, and not as a free atom. In HSE06 the program warned that an end may lie above its minimum, which would make the barrier from it too low. In HSE06 the path passes a well of at least 0.29 eV, so it is more than one step, and only one of its tops was climbed. In HSE06 the path dips at least 0.12 eV under its end on that side of the top, so the barrier from that dip is higher.", "HSE06": 1.1, "HISS": 1.04, "LC-ωPBE": 0.96, "r²SCAN": 1.23, "r²SCAN+rVV10": 1.21, "RPBE": 1.32}, {"member": "a dangling bond on Si, backed by two Si and one Ge, at H122, 0.9 Å into the Si₀.₇₅Ge₀.₂₅ from interface 2, strained Si₀.₇₅Ge₀.₂₅(110) under nitrided SiO₂", "note": "In HSE06 and r²SCAN the H that is given off ends bonded to Si7, and not as a free atom.", "HSE06": 1.1, "HISS": 1.03, "LC-ωPBE": 0.96, "r²SCAN": 1.24, "r²SCAN+rVV10": 1.21, "RPBE": 1.32}], "agreement": {"margin": 0.05, "all methods": {"on_each_member's_sign": {"agree": 3, "disagree": 0}, "on_each_pair's_order": {"agree": 2, "disagree": 0, "too_close_to_tell": 1}}, "HISS against HSE06": {"on_each_member's_sign": {"agree": 3, "disagree": 0}, "on_each_pair's_order": {"agree": 2, "disagree": 0, "too_close_to_tell": 1}, "mean_difference": -0.07, "mean_absolute_difference_as_percent_of_the_mean_size": 8.3, "mean_absolute_difference_in_changes_between_members_as_percent_of_their_mean_size": 2.6}, "LC-ωPBE against HSE06": {"on_each_member's_sign": {"agree": 3, "disagree": 0}, "on_each_pair's_order": {"agree": 2, "disagree": 0, "too_close_to_tell": 1}, "mean_difference": -0.107, "mean_absolute_difference_as_percent_of_the_mean_size": 12.7, "mean_absolute_difference_in_changes_between_members_as_percent_of_their_mean_size": 12.8}, "r²SCAN against HSE06": {"on_each_member's_sign": {"agree": 3, "disagree": 0}, "on_each_pair's_order": {"agree": 2, "disagree": 0, "too_close_to_tell": 1}, "mean_difference": 0.133, "mean_absolute_difference_as_percent_of_the_mean_size": 15.9, "mean_absolute_difference_in_changes_between_members_as_percent_of_their_mean_size": 1.3}, "r²SCAN+rVV10 against HSE06": {"on_each_member's_sign": {"agree": 3, "disagree": 0}, "on_each_pair's_order": {"agree": 2, "disagree": 0, "too_close_to_tell": 1}, "mean_difference": 0.11, "mean_absolute_difference_as_percent_of_the_mean_size": 13.1, "mean_absolute_difference_in_changes_between_members_as_percent_of_their_mean_size": 0.0}, "RPBE against HSE06": {"on_each_member's_sign": {"agree": 3, "disagree": 0}, "on_each_pair's_order": {"agree": 2, "disagree": 0, "too_close_to_tell": 1}, "mean_difference": 0.223, "mean_absolute_difference_as_percent_of_the_mean_size": 26.6, "mean_absolute_difference_in_changes_between_members_as_percent_of_their_mean_size": 1.3}}}]}